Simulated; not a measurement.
{"formula": "Sn", "space_group": "Fd-3m", "property": "the thermal expansion, the Grüneisen parameter, and the volume and bulk modulus when warm", "method": {"name": "quasi-harmonic phonons, starting from the crystal as relaxed in r²SCAN", "program": "The DFT code; the learned potential PET-OMAD; the learned potential PET-MAD; the learned potential PET-OMat", "settings": {"functional": "PBEsol", "axes": false}, "run_in": "PBEsol", "by_quantity": ["bulk modulus: PBEsol, Reuss's bound at 300 K, on the crystal relaxed again in that", "Grüneisen parameter, linear thermal expansion: PBEsol, quasi-harmonic to first order, at 300 K, on the crystal relaxed again in that", "heat capacity: PBEsol, quasi-harmonic to first order, at constant pressure, with the electrons' part, if any, at 300 K, on the crystal relaxed again in that", "mean linear thermal expansion: PBEsol, quasi-harmonic to first order, on the crystal relaxed again in that"], "in_general": "Phonons at a few wavevectors are calculated with the crystal pulled and pushed, after relaxing it in the chosen functional. Grüneisen's relation gives the expansion, at the volume of 0 K. Further anharmonicity and magnetic disorder are left out. For 50 simple crystals at 300 K, PBEsol and r²SCAN were typically 5–10% off measurement, and one time in ten a quarter off (Adachi, 2009; Corruccini and Gniewek, 1961; others). The DFT code gives the forces and stresses. Our own scripts take the compliance and the phonons by finite differences, and sum over the modes. Learned potentials, on structures that they relaxed, usually guide the choice of wavevectors and swelling.", "caveats": ["Learned potentials only chose its wavevectors and screened its stability.", "This first-order formula was chosen here over the full quasi-harmonic one because it matched measured expansions better, and this crystal may have been among those compared."]}, "structure": {"origin_choice": 2, "cell": {"a": 6.566}, "sites": [["Sn", "8a", 0.125, 0.125, 0.125]], "relaxed_in": "r²SCAN", "starting_structure": "a measured one from the Crystallography Open Database"}, "values": {"mean_linear_thermal_expansion_at_300_K_by_PBEsol_in_10⁻⁶/K": 5.8, "mean_linear_thermal_expansion_from_300_to_1000_K_by_PBEsol_in_10⁻⁶/K": 6.2, "mean_Grüneisen_parameter_at_300_K_by_PBEsol": 0.62, "thermal_pressure_coefficient_at_300_K_by_PBEsol_in_MPa/K": 0.71, "Reuss_bulk_modulus_at_300_K_by_PBEsol_in_GPa": "40.5 (and 41.6 at 0 K without vibrations)", "heat_capacity_at_constant_pressure_at_300_K_by_PBEsol_in_J/(K·mol_of_atoms)": 24.3, "volume_at_300_K_with_vibrations_by_PBEsol_in_Å³_per_atom": "35.16 (and 34.96 without them)", "mean_linear_thermal_expansion_at_300_K_in_the_full_quasi-harmonic_approximation_by_PBEsol_in_10⁻⁶/K": 6.0, "share_of_the_positive_part_of_the_expansion_at_300_K_that_modes_with_a_negative_Grüneisen_parameter_cancel_by_PBEsol_in_%": 34}, "notes_on_the_results": {"notes": ["Thermal expansion, quasi-harmonic to first order, in the DFT code with PBEsol, after relaxing the crystal again in that method, to 34.96 Å³ per atom. The phonons are frozen waves at 6 special wavevectors, in supercells of up to 12 atoms, with the crystal pulled and pushed by up to 0.8%. The wavevectors were chosen by the learned potentials PET-OMAD and PET-MAD, which give 4.5 and 4.3 × 10⁻⁶/K for the mean coefficient, on structures that the potentials relaxed and DFT didn't. In our tests such a set typically missed a denser one's mean coefficient by 1%, and one time in ten by 4%.", "At 300 K the mean linear coefficient is 5.8 × 10⁻⁶/K. The mean coefficient is 3.1 at 100 K, 5.2 at 200 K, 6.0 at 400 K, 6.1 at 500 K, 6.2 at 700 K, 6.4 at 1000 K and 6.5 at 1300 K, and averages 6.2 from 300 to 1000 K. The modes and the stiffness are kept as at 0 K, so a real crystal's coefficient usually rises further when hot.", "At 300 K the coefficient is the mean Grüneisen parameter, 0.62, times the heat capacity, 1.15 J/(K cm³), over three times the bulk modulus, 41.1 GPa by Reuss's bound, all at the volume that zero-point motion gives at 0 K. The first two multiply to the thermal pressure coefficient, by which the pressure rises at fixed volume: 0.71 MPa/K. The full quasi-harmonic approximation, which lets the crystal soften as it swells and here, as a simplification, takes each frequency as a straight line in the strain, gives 6.0 × 10⁻⁶/K, which is no surer.", "The lowest third of the modes, at 42 cm⁻¹ on average, have a Grüneisen parameter of −0.87, and add −2.8 × 10⁻⁶/K to the mean coefficient. For the middle third (130 cm⁻¹) those are 1.27 and 3.9, and for the highest (178 cm⁻¹) 1.50 and 4.5. In our test, a finer set of wavevectors typically moved such a parameter by under 0.1, but by up to 0.4, and a frequency by up to 6%. The electrons add 0.1 × 10⁻⁶/K to the mean coefficient.", "Modes with a negative Grüneisen parameter, which stiffen as the crystal swells, take 3.0 × 10⁻⁶/K from the mean coefficient, which is 34% of what the rest adds. They lie at 40 cm⁻¹ on average.", "Zero-point motion changes the static crystal's volume by +0.28%, and warming to 300 K by a further +0.31%, which makes 35.16 Å³ per atom. That takes the bulk modulus from the static crystal's 41.6 GPa to 40.5. The heat capacity at 300 K is 24.2 J/(K·mol of atoms) at constant volume, and 24.3 at constant pressure.", "The calculated modes' frequencies follow, in cm⁻¹ at the volume of 0 K, with each one's Grüneisen parameter under an even pressure in brackets. At q = (1/6, 1/6, 1/6), which stands for 7.4% of the zone: 2 × 22 (−0.35), 54 (1.30), 178 (1.40), 2 × 181 (1.39). At L, which stands for 3.7% of the zone: 2 × 31 (−2.57), 125 (0.97), 153 (1.81), 2 × 180 (1.48). At q = (1/2, 1/6, 1/6), which stands for 22.2% of the zone: 36 (−1.15), 44 (−0.05), 87 (1.24), 169 (1.41), 177 (1.46), 180 (1.41). At q = (1/2, 1/2, 1/6), which stands for 22.2% of the zone: 37 (−1.18), 50 (−0.27), 106 (1.06), 154 (1.55), 178 (1.44), 180 (1.52). At q = (5/6, 1/6, 1/6), which stands for 22.2% of the zone: 37 (−2.54), 49 (−0.92), 123 (1.29), 152 (1.34), 175 (1.58), 177 (1.58). At q = (5/6, 1/2, 1/6), which stands for 22.2% of the zone: 47 (−0.79), 56 (−0.40), 117 (1.18), 141 (1.53), 176 (1.55), 178 (1.60). Here q is in the reciprocal axes of the conventional cell.", "In DFT the crystal is stable at the wavevectors that were calculated, near the volume that zero-point motion gives it, and hasn't been tested elsewhere. The electrons are smeared by 0.25 eV, which can hide an instability that comes from states near the Fermi level. The crystal is stable throughout the zone in the learned potentials PET-OMAD, PET-MAD and PET-OMat, on structures that the potentials relaxed and DFT didn't. Left out are defects, melting and other changes of phase, and any anharmonicity beyond the modes' shift with strain."], "on_the_method": {"caveats": ["The wavevectors were chosen by the learned potentials PET-OMAD and PET-MAD, which give 4.5 and 4.3 × 10⁻⁶/K for the mean coefficient, on structures that the potentials relaxed and DFT didn't. In our tests such a set typically missed a denser one's mean coefficient by 1%, and one time in ten by 4%.", "For the middle third (130 cm⁻¹) those are 1.27 and 3.9, and for the highest (178 cm⁻¹) 1.50 and 4.5. In our test, a finer set of wavevectors typically moved such a parameter by under 0.1, but by up to 0.4, and a frequency by up to 6%."]}}, "run_times": {"this_calculation": ["PBEsol single point, 27 runs: from 1 s (2 atoms, 5×5×5 k-mesh) to 82 s (12 atoms, 72 k-points, 536 eV cutoff) on 4 vCPUs (Intel Xeon), summing to 18 min.", "PBEsol relaxation, 2 runs (2 atoms): 4 s (11×11×11 k-mesh, 5 steps) and 12 s (15×15×15 k-mesh, 4 steps) on 4 vCPUs (Intel Xeon).", "The learned potential PET-OMAD, relaxation, and quasi-harmonic phonons in supercells (2-atom unit cell): 24 s on 4 vCPUs (AMD EPYC).", "The learned potential PET-MAD, relaxation, and quasi-harmonic phonons in supercells (2-atom unit cell): 33 s on 4 vCPUs (AMD EPYC).", "The learned potential PET-OMat, relaxation, and quasi-harmonic phonons in supercells (2-atom unit cell): 24 s on 4 vCPUs (AMD EPYC).", "Together these used 78 vCPU-minutes."]}}